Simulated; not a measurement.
{"formula": "CaSnWO6", "space_group": "P-31c", "property": "spin–orbit splittings at the band edges", "method": {"name": "r²SCAN with spin–orbit coupling", "program": "dft", "known_error": "In our tests on 11 semiconductors with no atom heavier than tellurium, r²SCAN's split-off energies were typically 5% under the measured ones (in Carrier and Wei, arXiv:cond-mat/0403409), while its gaps are usually too narrow, and its spin splittings have had only one test against measurement (Sakano et al., arXiv:1205.3005)."}, "notes": ["The bands, and so the gap, were made self-consistent with spin–orbit coupling, with no atom moved.", "The crystal has an inversion, which with time reversal keeps every level twofold, so no band's spins are split.", "Coordinates of k are in the reciprocal axes of the conventional cell.", "The remaining notes are on the crystal's structure and ground state.", "In a wide-gap oxide of Ti, V, Nb, Ta, Mo or W, the gap in r²SCAN is typically 0 to 15% below the measured edge of absorption, by our tests."], "structure": {"cell": {"a": 5.296, "c": 9.887}, "sites": [["Ca", "2b", 0, 0, 0], ["Sn", "2c", "1/3", "2/3", 0.25], ["W", "2d", "2/3", "1/3", 0.25], ["O", "12i", 0.0189, 0.3803, 0.6408]], "relaxed_in": "r²SCAN", "starting_structure": "a calculated one from the Alexandria database"}, "values": {"r²SCAN_gap_without_the_coupling_eV": 3.11, "r²SCAN_gap_with_the_coupling_eV": 3.08, "valence_top_at": "near k = (0.67, −0.33, 0.42)", "conduction_bottom_at": "Γ", "valence_spin_splitting_meV": 0, "valence_spin_splitting_coefficient_α_eV_Å": 0, "conduction_spin_splitting_meV": 0, "conduction_spin_splitting_coefficient_α_eV_Å": 0}, "ground_state": {"method": "r²SCAN", "program": "dft", "energy_above_hull_meV_per_atom": 135, "magnetic_order": "none"}, "notes_on_the_results": {"notes": ["Without the coupling, neither edge is a threefold level that lies clear of the other bands, so no split-off energy is given."]}, "run_times": {"this_property": ["r²SCAN+SOC single point with band energies (18 atoms, 48 k-points, with a search for the band edges over many further k-points): 13 s on 16 vCPUs (AMD EPYC)."]}}